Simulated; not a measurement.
{"formula": "PdVTe2", "space_group": "Pmna", "property": "electric field gradients and quadrupole couplings", "method": {"name": "r²SCAN+rVV10", "program": "our DFT code", "known_error": "In our tests on 74 crystals, none a known magnet or with a U, 83 quadrupole couplings lay typically 10% from the measured ones, but small ones can be far off, and in four salts with nearly degenerate d orbitals Fe's Mössbauer splittings were mostly 1.6 to 3 times too large."}, "notes": ["The gradients are for atoms at rest. Vzz is the tensor's principal value of largest size. A coupling is the size of eQVzz/h, for the isotope's tabulated quadrupole moment Q (Stone, IAEA, INDC(NDS)-0833, 2021). A site's number counts its element's sites in the structure's order.", "Spin–orbit coupling is left out, which can move the gradients at and beside Te. In our tests it moved some heavy elements' by next to nothing, and Bi's in Bi₂Se₃ by over half.", "The gradient at Pd is what is left of large parts that cancel. In our repeats of gradients over 0.3 × 10²¹ V/m² that passed our other checks, our DFT code's and VASP's sizes differed by over a quarter at 3 of 36 sites of Pd and 12 of 55 of Pt.", "The gradients are those of the magnetic state, whose order, uneven filling of the orbitals or slight distortion can give a site a gradient or an asymmetry that the structure's symmetry forbids. Where it makes a site's atoms differ, the largest is given. An NQR line leaves out the hyperfine field of that order, which would split it.", "The remaining notes are on the crystal's structure and ground state.", "A non-collinear magnetic order, of which none was calculated, may be lower.", "r²SCAN+rVV10 can give a metal moments that are too large, or that the real one lacks, and can choose the wrong order."], "caution": "Some of these results are doubtful; see the notes after them.", "structure": {"cell": {"a": 8.427, "b": 7.178, "c": 6.237}, "sites": [["Pd", "4h", 0, 0.1343, 0.1555], ["V", "4e", 0.2872, 0, 0], ["Te", "4g", 0.25, 0.3303, 0.25], ["Te", "4h", 0, 0.2189, 0.7304]], "relaxed_in": "r²SCAN+rVV10", "starting_structure": "a calculated one, made by putting other elements into a structure from the Materials Project or the Crystallography Open Database and relaxing it with the learned potential PET-OMat"}, "values": {"sites": {"Pd": {"Vzz_1e21_V_per_m2": 3.07, "asymmetry": 0.15, "isotope": "105Pd", "quadrupole_coupling_size_MHz": 49.1, "highest_NQR_line_MHz": 14.6}, "V": {"Vzz_1e21_V_per_m2": -1.79, "asymmetry": 0.05, "Vzz_axis": "at 61° to its shortest bond (to Pd)", "isotope": "51V", "quadrupole_coupling_size_MHz": 2.25, "highest_NQR_line_MHz": 0.482}, "Te1": {"Vzz_1e21_V_per_m2": 20.9, "asymmetry": 0.32}, "Te2": {"Vzz_1e21_V_per_m2": 21.4, "asymmetry": 0.27}}}, "ground_state": {"method": "r²SCAN+rVV10", "program": "our DFT code", "energy_above_hull_meV_per_atom": 142, "magnetic_order": "antiferromagnetic"}, "notes_on_the_results": {"notes": ["Among the atoms of V, Vzz lies along 2 different directions.", "By Löwdin's projections, V's d orbitals hold 3.86 electrons, and dxy + dx²−y² − (dxz + dyz)/2 − dz² is −0.07, with z along the axis of Vzz. These counts move charge from anions to cations, so they compare only between sites with like neighbours, and to about 0.03 electron. A positive imbalance makes Vzz more positive, but uneven p orbitals, which aren't counted, often outweigh it.", "At Pd, Te1 and Te2, a coarser mesh of k-points may change the gradient by up to a quarter, or by 0.04 × 10²¹ V/m² where it is small.", "The remaining notes are on the crystal's structure and ground state.", "Against the structure on which the magnetic orders were first compared, the lowest one's relaxation strains the crystal by up to 1.3% and shifts atoms by up to 0.08 Å."]}, "run_times": {"this_property": ["Our DFT code, r²SCAN+rVV10 single point with electric field gradients, 2 runs (16 atoms, spin-polarised): 2.2 min (240 k-points) and 4.0 min (504 k-points) on 16 vCPUs (AMD EPYC).", "Our DFT code, r²SCAN+rVV10 single point (16 atoms, 256 k-points, spin-polarised): 2.8 min on 16 vCPUs (AMD EPYC).", "Together these used 2.4 vCPU-hours."]}}